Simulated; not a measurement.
{"formula": "CsRb2MnBr5", "space_group": "I4/mcm", "property": "magnetocrystalline anisotropy and orbital moments", "method": {"name": "r²SCAN with spin–orbit coupling, in the projected form, by second variation", "program": "dft", "known_error": "On insulators with first-row d³ or high-spin d⁵ ions in our tests, it missed the measured anisotropy by up to 0.35 meV per magnetic atom. On eight of those in the DFT code, second variation missed by up to 0.13 meV, which was half of that crystal's measured value, and gave the wrong sign for one with a tiny anisotropy. r²SCAN has no unique form for spins that can tilt. On 60 random magnets with small cells, in the DFT code but with older PAW data and coarser k-meshes, the spin–orbit part in its multicollinear form, which we trust less, differed from the projected form's by a median of 21%, and had the other sign for 6. In the projected form, second variation came within 10% of self-consistent runs for 56 of the 58 of those that had both."}, "notes": ["These values belong to the calculated collinear order, which may well not be the real one, and another order would have others.", "The anisotropy is for 0 K, and includes the dipolar energy. We haven't tested the orbital moments against measurements.", "An element's sites are numbered as they come in the structure.", "The remaining notes are on the crystal's structure and ground state.", "In our tests on five chlorides and bromides, the gap in r²SCAN with a U was up to 1.5 eV too narrow.", "r²SCAN+U+rVV10 can choose the wrong magnetic order, or give one to a crystal that really has none."], "caution": "Some of these results are doubtful; see the notes after them.", "structure": {"cell": {"a": 9.164, "c": 15.219}, "sites": [["Cs", "4a", 0, 0, 0.25], ["Rb", "8h", 0.1564, 0.6564, 0], ["Mn", "4b", 0, 0.5, 0.25], ["Br", "4c", 0, 0, 0], ["Br", "16l", 0.1504, 0.6504, 0.3523]], "relaxed_in": "r²SCAN+U+rVV10 (U = 1.7 eV on Mn)", "starting_structure": "a calculated one from the Alexandria database"}, "values": {"anisotropy_constant_MJ_per_m3": -0.042, "anisotropy_energy_meV_per_magnetic_atom": -0.084, "easy_plane_at_right_angles_to": "c", "direction_is_clear_of_the_known_error": false, "orbital_moments_μB": {"spins along c": {"Mn": 0.012, "Br2": 0.002}, "spins along a": {"Mn": 0.014, "Br2": 0.002}}}, "ground_state": {"method": "r²SCAN+U+rVV10", "program": "dft", "energy_above_hull_meV_per_atom": 7, "magnetic_order": "antiferromagnetic", "kind_of_order_is_decided_in_this_method": false}, "notes_on_the_results": {"notes": ["In the calculated order, spins are opposed in all of the Mn–Mn pairs at 6.48 Å and in all at 7.61 Å. The real crystal's pattern can be another.", "Spin–orbit coupling is added to the collinear state by second variation. In r²SCAN the spin moments within atomic spheres are Mn ±4.34, Br2 ±0.04 μB. This calculation leaves out the U, so its moments and gap differ from the ground state's. Without spin–orbit coupling, and on a rough k-mesh, the gap is about 3.8 eV.", "The spins come out lying in the plane at right angles to c. Along c they cost 0.084 meV per magnetic atom more, so K = −0.042 MJ/m³. In our tests on insulators semilocal functionals have missed by as much as this K, so which direction is easiest is in some doubt.", "In meV per magnetic atom, the energy along a less that along c is made of −0.089 from spin–orbit coupling in second variation and +0.006 from the dipolar fields between the atoms (without a sample's shape). Half the change in each element's spin–orbit energy is Cs +0.001, Rb +0.002, Mn −0.034, Br −0.056. That splits what two elements cause together equally between them, and would add up to the first part if second order were exact.", "Orbital moments are means over a site's atoms, projected on orthogonalised (Löwdin) atomic orbitals, in second variation, and positive where parallel to the atom's spin.", "The dipolar part is summed over the spin density of the run without spin–orbit coupling. It leaves out each atom's field on itself, taking an atom to be all the points that lie nearest to it. With touching spheres as the atoms, it would be +0.003 meV per magnetic atom, in place of +0.006.", "In its projected form, r²SCAN sees the spin density only along the direction that is being tested, so a tilt of the spins away from that direction has no exchange field.", "The finest k-mesh has 128 points, with a smearing of 0.05 eV. The directions are compared by their free energies at that smearing. The PAW data and the cutoff, of 528 eV, are the defaults of the DFT code.", "The remaining notes are on the crystal's structure and ground state.", "The magnetic order is undecided, since the lowest states are too close to rank with confidence.", "The gap depends on the order: in r²SCAN+U+rVV10 and on the same k-points, another state, with a net moment of 5.0 μB per formula unit, has a gap that is 0.14 eV narrower."]}, "run_times": {"this_property": ["r²SCAN single point (18 atoms, 16 k-points, spin-polarised): 23 s on 8 vCPUs (Intel Xeon).", "NumPy and SciPy, dipolar sum over the spin density: 27 s on 8 vCPUs (Intel Xeon).", "r²SCAN single point with force-theorem magnetic anisotropy, continued from the converged state, 2 runs (18 atoms, 16 k-points, spin-polarised): 53 s and 2.4 min (128-point k-mesh for the non-self-consistent bands) on 8 vCPUs (Intel Xeon).", "Together these used 33 vCPU-minutes."]}}